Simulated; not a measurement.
{"formula": "Sc4C2BiS", "space_group": "P-6m2", "property": "orbital make-up of the electronic states", "method": {"name": "r²SCAN, with Löwdin's projections of the states", "program": "our DFT code", "known_error": "In our tests on 61 crystals, our DFT code and VASP agreed within 0.05 eV on a centre and 1 point on a share nine times in ten, but another choice of orbitals often changes a share by 10 to 60% of itself, and typically moves a centre by 0.1 eV, or by 0.3 for an early metal's d and 0.7 for a metal's p."}, "notes": ["Our DFT code projects the states on free atoms' orbitals, made orthogonal by Löwdin's method, and our own script averages over energy, so counts and shares are approximate.", "A shell's centre is the mean energy of the middle 80% of its filled states, over all its element's atoms, and its marks are the means around their 10% and 90% points. Its count includes its share of the bonds, so a formally empty shell has one too.", "Energies are from the Fermi level, and states are counted down to −17 eV. A shell may have gaps between its marks, so its centre is a mean and needn't be a level. Weight in a distant band can pull a mark far out, and the centre too.", "Densities of states are of both spins, and are converged to about 5%, except beside narrow peaks and in dips. Those at the Fermi level are averaged over about 0.1 eV, so beside a steep edge they take in its tail.", "The rest of the states lies in shells that aren't named, such as most elements' outer s, or in no orbital, as between the atoms. Most metals' empty p shells aren't projected on, so their neighbours' counts and shares take in part of that weight.", "The d shell of Sc is wide enough to take in part of the neighbours' states, so its weight in the filled states and at the Fermi level can be too high.", "These states are calculated without spin–orbit coupling, which would split Bi 6p."], "structure": {"cell": {"a": 3.45, "c": 13.256}, "sites": [["Sc", "2g", 0, 0, 0.3687], ["Sc", "2h", "1/3", "2/3", 0.1878], ["C", "2i", "2/3", "1/3", 0.2736], ["Bi", "1a", 0, 0, 0], ["S", "1d", "1/3", "2/3", 0.5]], "relaxed_in": "r²SCAN", "starting_structure": "a calculated one from the Open Quantum Materials Database"}, "values": {"filled_shells": {"Sc 3d": {"electrons_per_atom": 1.7, "centre_eV": -2.91, "lower_mark_eV": null, "upper_mark_eV": -1.2}, "C 2p": {"electrons_per_atom": 3.5, "centre_eV": -2.25, "lower_mark_eV": -3.5, "upper_mark_eV": -1.6}, "Bi 6s": {"electrons_per_atom": 1.8, "centre_eV": -11.42, "lower_mark_eV": -13.0, "upper_mark_eV": -7.7}, "Bi 6p": {"electrons_per_atom": 3.6, "centre_eV": -3.17, "lower_mark_eV": -5.8, "upper_mark_eV": -1.1}, "S 3p": {"electrons_per_atom": 4.8, "centre_eV": -4.34, "lower_mark_eV": -5.7, "upper_mark_eV": -2.6}}, "states_at_the_fermi_level_per_eV_per_atom": 0.21, "mean_states_per_eV_per_atom_in_ranges_from_the_fermi_level": {"−1.5 to 0 eV": 0.13, "−0.3 to 0 eV": 0.16, "0 to 0.3 eV": 0.29, "0 to 1.5 eV": 0.41}, "shares_at_the_fermi_level_percent": {"Sc 3d": 78, "Bi 6p": 14, "C 2p": 2, "S 3p": 1, "Bi 6s": 1, "the rest": 4}, "states_at_the_fermi_level_per_eV_per_atom_of_its_element": {"Sc 3d": 0.32, "C 2p": 0.014, "Bi 6s": 0.011, "Bi 6p": 0.23, "S 3p": 0.018}}, "ground_state": {"method": "r²SCAN", "program": "our DFT code", "energy_above_hull_meV_per_atom": 0, "magnetic_order": "none"}, "notes_on_the_results": {"notes": ["Part of Sc 3d lies far down, among the s bands, which pull its lower mark down to −8.4 eV, so that isn't given as a value.", "Within 1.5 eV of the Fermi level the density of states, per eV and atom and averaged over about 0.1 eV, is highest (0.64) at +0.80 eV. Within 1.5 eV of the Fermi level it is lowest (0.069) at −0.95 eV."]}, "run_times": {"this_property": ["Our DFT code, r²SCAN single point with density of states (8 atoms, 432 k-points, 2,420-point k-mesh for the density of states): 41 s on 4 vCPUs (AMD EPYC)."]}}